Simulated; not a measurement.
{"formula": "YNb2Pd9", "space_group": "I4/mmm", "property": "orbital make-up of the electronic states", "method": {"name": "r²SCAN, with Löwdin's projections of the states", "program": "our DFT code", "known_error": "In our tests on 61 crystals, our DFT code and VASP agreed within 0.05 eV on a centre and 1 point on a share nine times in ten, but another choice of orbitals often changes a share by 10 to 60% of itself, and typically moves a centre by 0.1 eV, or by 0.3 for an early metal's d and 0.7 for a metal's p."}, "notes": ["Our DFT code projects the states on free atoms' orbitals, made orthogonal by Löwdin's method, and our own script averages over energy, so counts and shares are approximate.", "A shell's centre is the mean energy of the middle 80% of its filled states, over all its element's atoms, and its marks are the means around their 10% and 90% points. Its count includes its share of the bonds, so a formally empty shell has one too.", "Energies are from the Fermi level, and states are counted down to −12 eV, or −17 for Y 4d and Nb 4d. A shell may have gaps between its marks, so its centre is a mean and needn't be a level. Weight in a distant band can pull a mark far out, and the centre too.", "Densities of states are of both spins, and are converged to about 5%, except beside narrow peaks and in dips. Those at the Fermi level are averaged over about 0.1 eV, so beside a steep edge they take in its tail.", "The rest of the states lies in shells that aren't named, such as most elements' outer s, or in no orbital, as between the atoms. Most metals' empty p shells aren't projected on, so their neighbours' counts and shares take in part of that weight.", "The d shell of Y is wide enough to take in part of the neighbours' states, so its weight in the filled states and at the Fermi level can be too high."], "structure": {"cell": {"a": 3.97, "c": 24.346}, "sites": [["Y", "2a", 0, 0, 0], ["Nb", "4e", 0, 0, 0.3322], ["Pd", "2b", 0, 0, 0.5], ["Pd", "4d", 0, 0.5, 0.25], ["Pd", "4e", 0, 0, 0.1701], ["Pd", "8g", 0, 0.5, 0.0912]], "relaxed_in": "r²SCAN", "starting_structure": "a calculated one, made by putting other elements into a structure from the Materials Project or the Crystallography Open Database and relaxing it with the learned potential PET-OMat"}, "values": {"filled_shells": {"Y 4d": {"electrons_per_atom": 2.0, "centre_eV": -2.62, "lower_mark_eV": -4.7, "upper_mark_eV": -0.4}, "Nb 4d": {"electrons_per_atom": 4.0, "centre_eV": -3.0, "lower_mark_eV": -5.3, "upper_mark_eV": -0.5}, "Pd 4d": {"electrons_per_atom": 9.2, "centre_eV": -3.15, "lower_mark_eV": -5.0, "upper_mark_eV": -1.3}}, "states_at_the_fermi_level_per_eV_per_atom": 0.31, "mean_states_per_eV_per_atom_in_ranges_from_the_fermi_level": {"−1.5 to 0 eV": 0.87, "−0.3 to 0 eV": 0.37, "0 to 0.3 eV": 0.31, "0 to 1.5 eV": 0.63}, "shares_at_the_fermi_level_percent": {"Nb 4d": 39, "Pd 4d": 31, "Y 4d": 6, "the rest": 24}, "states_at_the_fermi_level_per_eV_per_atom_of_its_element": {"Y 4d": 0.23, "Nb 4d": 0.73, "Pd 4d": 0.13}}, "ground_state": {"method": "r²SCAN", "program": "our DFT code", "energy_above_hull_meV_per_atom": 29, "magnetic_order": "none"}, "notes_on_the_results": {"notes": ["Within 1.5 eV of the Fermi level the density of states, per eV and atom and averaged over about 0.1 eV, is highest (1.28) at −1.15 eV. Within 1.5 eV of the Fermi level it is lowest (0.29) at +0.15 eV."]}, "run_times": {"this_property": ["Our DFT code, r²SCAN single point with density of states (12 atoms, 9×9×9 k-mesh, 17×17×17 k-mesh for the density of states): 33 s on 16 vCPUs (AMD EPYC)."]}}